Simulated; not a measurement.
{"formula": "CsMnZrSe3", "space_group": "Cmcm", "property": "relaxed structure and formation energy", "method": {"name": "r²SCAN+rVV10", "program": "dft"}, "notes": ["A learned potential took the relaxation's first steps, and DFT finished it. No distortion of lower symmetry was looked for, except any that an order of spins or orbitals brings, so the crystal may be unstable against one.", "The hull is built from a list of measured and predicted phases of these elements, in the same method. Most of those were relaxed by a learned potential and then loosely by DFT, which in a few left the potential's cell as it was.", "In our tests the cohesive energies of 22 transition metals missed by 0.4 eV per atom on average, and a compound carries its elements' errors in proportion.", "The states at the Fermi level are averaged over about 0.1 eV.", "A label such as Se1 counts that element's sites, in the structure's order.", "The formation energy is relative to bcc Cs, antiferromagnetic δ-Mn (lower in r²SCAN+rVV10 than its usual form), ω-Zr (lower in r²SCAN+rVV10 than its usual form) and trigonal Se.", "Our list of phases has no other structure of this formula, so none was compared.", "Without a U, r²SCAN+rVV10 can turn an insulating sulfide or selenide with moments into a metal, as r²SCAN did GaV₄S₈ in our tests, though most such metals had no gap in HSE06 either.", "r²SCAN+rVV10 can give a metal moments that are too large, or that the real one lacks, and can choose the wrong order."], "caution": "Some of these results are doubtful; see the notes after them.", "structure": {"cell": {"a": 3.969, "b": 15.981, "c": 10.381}, "sites": [["Cs", "4c", 0, 0.2577, 0.25], ["Mn", "4c", 0, 0.538, 0.25], ["Zr", "4a", 0, 0, 0], ["Se", "4c", 0, 0.9431, 0.25], ["Se", "8f", 0, 0.3834, 0.5467]], "relaxed_in": "r²SCAN+rVV10", "before_relaxation": {"source": "a calculated one from the Open Quantum Materials Database", "space_group": "Cmcm", "cell": {"a": 3.99, "b": 16.419, "c": 10.355}, "sites": [["Cs", "4c", 0, 0.2556, 0.25], ["Mn", "4c", 0, 0.5341, 0.25], ["Zr", "4a", 0, 0, 0], ["Se", "4c", 0, 0.9416, 0.25], ["Se", "8f", 0, 0.3869, 0.549]]}}, "values": {"formation_energy_eV_per_atom": -1.417, "energy_above_hull_meV_per_atom": 20, "cohesive_energy_eV_per_atom": 4.47, "band_gap_eV": 0.0, "states_at_fermi_level_per_eV_per_atom": 0.29, "unenhanced_sommerfeld_coefficient_mJ_per_K2_per_mol_of_atoms": 0.67, "density_g_per_cm3": 5.21, "volume_Å3_per_atom": 27.44, "magnetic_order": "ferrimagnetic", "kind_of_order_is_decided_in_this_method": false, "net_moment_μB_per_formula_unit": 4.0, "dimensions_of_bonding": 3, "is_polar": false, "nearest_neighbours_Å": {"Mn–Se": 2.46, "Zr–Se": 2.75, "Cs–Se": 3.57}, "neighbours": {"Cs": "8 Se (2 at 3.57, 4 at 3.67 and 2 at 3.68 Å)", "Mn": "4 Se (2 at 2.46 and 2 at 2.50 Å) and 4 Zr at 3.32 Å [MnSe₄ tetrahedron, angles 105 to 118°]", "Zr": "6 Se (2 at 2.75 and 4 at 2.77 Å) and 4 Mn at 3.32 Å [ZrSe₆ octahedron, angles 87 to 93°]", "Se1": "2 Mn at 2.50 Å (105° apart), 2 Zr at 2.75 Å and 2 Cs at 3.57 Å", "Se2": "1 Mn at 2.46 Å, 2 Zr at 2.77 Å and 3 Cs (2 at 3.67 and 1 at 3.68 Å)"}, "shortest_distances_of_other_pairs_Å": {"Cs–Cs": 3.97, "Mn–Mn": 3.97, "Zr–Zr": 3.97}, "lowest_mixture_of_other_formulas": [{"formula": "Cs2Mn3Se4", "space_group": "Ibam", "share_of_atoms": 0.5, "formation_energy_eV_per_atom": -1.233, "structure_is_from": "the Materials Project"}, {"formula": "CsZr2Se4", "space_group": "P2_1/m", "share_of_atoms": 0.389, "formation_energy_eV_per_atom": -1.656, "structure_is_from": "our own calculations"}, {"formula": "ZrSe", "space_group": "P-6m2", "share_of_atoms": 0.111, "formation_energy_eV_per_atom": -1.592, "structure_is_from": "the Materials Project"}], "energy_above_that_mixture_meV_per_atom": 20}, "notes_on_the_results": {"notes": ["Through its 4 Se, Mn shares edges with 4 Zr, and corners with 2 Mn (Mn–Se–Mn 105°). Through its 6 Se, Zr shares edges with 4 Mn and 2 Zr, and corners with 2 Zr (Zr–Se–Zr 141°). That count leaves out Cs.", "The magnetic order is undecided, since the lowest states are too close to rank with confidence.", "It has no gap, as the valence and conduction bands overlap, by at least 0.50 eV."], "on_the_method": {"known_error": "On compounds with a large volume per atom in our tests, it missed measured formation enthalpies by 0.06 eV per atom and volumes by 1.7% on average. Its competing phases and elements may have used any of our builds. Put on one zero, their energies agreed within 0.13 meV per atom in nine of ten, but about one magnetic run in fifty ended in another state."}}, "run_times": {"relaxation_and_ground_state": ["The learned potential PET-OMat, first guess at the structure, which DFT may not use (12 atoms): 8 s on 4 vCPUs (Intel Xeon).", "r²SCAN+rVV10 single point (12 atoms, 48 k-points, spin-polarised): 32 s on 4 vCPUs (Intel Xeon).", "r²SCAN+rVV10 single point, 16 runs (spin-polarised): from 9 s (12 atoms, 144 k-points, light settings) to 2.2 min (48 atoms, 48 k-points, light settings) on 16 vCPUs, summing to 11 min.", "r²SCAN+rVV10 relaxation (12 atoms, 120 k-points, spin-polarised, 5 steps): 25 s on 16 vCPUs (Intel Xeon).", "r²SCAN+rVV10 single point (12 atoms, 144 k-points, spin-polarised, light settings): 26 s on 16 vCPUs (Intel Xeon).", "r²SCAN+rVV10 single point with band energies, 4 runs (12 atoms, 320 k-points, spin-polarised): from 16 s (bands at 4 k-points) to 58 s (bands at 160 k-points) on 16 vCPUs (Intel Xeon), summing to 2.1 min.", "Together these used 3.7 vCPU-hours."]}}